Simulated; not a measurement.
{"formula": "AlF3", "space_group": "P4/nmm", "property": "shifts of the vibrations at Γ with pressure", "method": {"name": "harmonic modes at Γ, from force constants by perturbation theory in r²SCAN, in cells with 2% less and more volume, with the shape and atoms relaxed", "program": "The DFT code, with our own scripts for the modes and their slopes", "known_error": "In our tests on 14 insulators without moments, half of 62 measured slopes, all under 10 cm⁻¹ per GPa, were met within 0.4, and nine in ten within 1.1."}, "notes": ["A Grüneisen parameter is −d ln ν/d ln V, and a slope is that times the frequency over the bulk modulus, both at zero pressure and 0 K.", "Under 50 cm⁻¹ neither a Grüneisen parameter nor a slope counts as a value, since a small error in the forces can change them much.", "In our tests, two codes' Grüneisen parameters differed by up to 0.15 for lines above 170 cm⁻¹, and mostly by up to 0.4 for those from 90 to 150, and none under 90 was compared. For a line near 90 cm⁻¹ that pressure softens fast, they were −5.9 and −4.4.", "Polar modes are taken at their transverse frequencies.", "The remaining notes are on the crystal's structure and ground state.", "A real form can lie above another if it is made at high pressure or temperature. DFT can also misrank two forms, as r²SCAN puts rutile above anatase, and hcp Co above bcc.", "The gap of a halide in r²SCAN is typically 25 to 35% too narrow, by our tests."], "caution": "Some of these results are doubtful; see the notes after them.", "values": {"highest_mode_slope_cm-1_per_GPa": 9.0, "highest_mode_gruneisen_parameter": 1.36, "least_gruneisen_parameter_of_modes_from_50_cm-1": -14.8, "modes": [{"frequency_cm-1": 13, "symmetry": "A2g", "allowed_in": "neither Raman nor infrared", "gruneisen_parameter": null, "slope_cm-1_per_GPa": null, "kinetic_energy_and_motion": "F 97%"}, {"frequency_cm-1": 37, "symmetry": "Eg", "allowed_in": "Raman", "gruneisen_parameter": null, "slope_cm-1_per_GPa": null, "kinetic_energy_and_motion": "F 93%"}, {"frequency_cm-1": 63, "symmetry": "A2g", "allowed_in": "neither Raman nor infrared", "gruneisen_parameter": -14.8, "slope_cm-1_per_GPa": -7.8, "kinetic_energy_and_motion": "F 99%"}, {"frequency_cm-1": 96, "symmetry": "Eu", "allowed_in": "infrared", "gruneisen_parameter": -4.6, "slope_cm-1_per_GPa": -3.7, "kinetic_energy_and_motion": "F 92%"}, {"frequency_cm-1": 107, "symmetry": "Eg", "allowed_in": "Raman", "gruneisen_parameter": -3.2, "slope_cm-1_per_GPa": -2.9, "kinetic_energy_and_motion": "F 91%"}, {"frequency_cm-1": 117, "symmetry": "Eu", "allowed_in": "infrared", "gruneisen_parameter": -1.3, "slope_cm-1_per_GPa": -1.2, "kinetic_energy_and_motion": "F 83%, Al 17%"}, {"frequency_cm-1": 125, "symmetry": "B1g", "allowed_in": "Raman", "gruneisen_parameter": -0.3, "slope_cm-1_per_GPa": -0.3, "kinetic_energy_and_motion": "F 86%"}, {"frequency_cm-1": 128, "symmetry": "A1u", "allowed_in": "neither Raman nor infrared", "gruneisen_parameter": -2.7, "slope_cm-1_per_GPa": -2.9, "kinetic_energy_and_motion": "F 96%"}, {"frequency_cm-1": 129, "symmetry": "Eg", "allowed_in": "Raman", "gruneisen_parameter": -2.5, "slope_cm-1_per_GPa": -2.7, "kinetic_energy_and_motion": "F 98%"}, {"frequency_cm-1": 132, "symmetry": "B1u", "allowed_in": "neither Raman nor infrared", "gruneisen_parameter": -0.6, "slope_cm-1_per_GPa": -0.6, "kinetic_energy_and_motion": "F 91%"}, {"frequency_cm-1": 137, "symmetry": "Eg", "allowed_in": "Raman", "gruneisen_parameter": -0.1, "slope_cm-1_per_GPa": -0.1, "kinetic_energy_and_motion": "F 80%, Al 20%"}, {"frequency_cm-1": 142, "symmetry": "Eu", "allowed_in": "infrared", "gruneisen_parameter": -1.2, "slope_cm-1_per_GPa": -1.4, "kinetic_energy_and_motion": "F 84%, Al 16%"}, {"frequency_cm-1": 142, "symmetry": "A1g", "allowed_in": "Raman", "gruneisen_parameter": 0.3, "slope_cm-1_per_GPa": 0.4, "kinetic_energy_and_motion": "F 65%, Al 35%"}, {"frequency_cm-1": 144, "symmetry": "A1u", "allowed_in": "neither Raman nor infrared", "gruneisen_parameter": -0.2, "slope_cm-1_per_GPa": -0.2, "kinetic_energy_and_motion": "F 84%, Al 16%"}, {"frequency_cm-1": 150, "symmetry": "B1u", "allowed_in": "neither Raman nor infrared", "gruneisen_parameter": 0.2, "slope_cm-1_per_GPa": 0.2, "kinetic_energy_and_motion": "F 73%, Al 27%"}, {"frequency_cm-1": 159, "symmetry": "B2g", "allowed_in": "Raman", "gruneisen_parameter": -1.3, "slope_cm-1_per_GPa": -1.7, "kinetic_energy_and_motion": "F 99%"}, {"frequency_cm-1": 164, "symmetry": "B1g", "allowed_in": "Raman", "gruneisen_parameter": -1.0, "slope_cm-1_per_GPa": -1.4, "kinetic_energy_and_motion": "F 96%"}, {"frequency_cm-1": 166, "symmetry": "A2u", "allowed_in": "infrared", "gruneisen_parameter": 0.1, "slope_cm-1_per_GPa": 0.2, "kinetic_energy_and_motion": "F 72%, Al 28%"}, {"frequency_cm-1": 171, "symmetry": "A1u", "allowed_in": "neither Raman nor infrared", "gruneisen_parameter": -0.6, "slope_cm-1_per_GPa": -0.9, "kinetic_energy_and_motion": "F 99%"}, {"frequency_cm-1": 181, "symmetry": "A2g", "allowed_in": "neither Raman nor infrared", "gruneisen_parameter": -0.5, "slope_cm-1_per_GPa": -0.8, "kinetic_energy_and_motion": "F 97%"}, {"frequency_cm-1": 185, "symmetry": "Eu", "allowed_in": "infrared", "gruneisen_parameter": 0.17, "slope_cm-1_per_GPa": 0.3, "kinetic_energy_and_motion": "F 77%, Al 23%"}, {"frequency_cm-1": 189, "symmetry": "B2u", "allowed_in": "neither Raman nor infrared", "gruneisen_parameter": -0.39, "slope_cm-1_per_GPa": -0.6, "kinetic_energy_and_motion": "F 85%, Al 15%"}, {"frequency_cm-1": 199, "symmetry": "A2u", "allowed_in": "infrared", "gruneisen_parameter": 0.54, "slope_cm-1_per_GPa": 0.9, "kinetic_energy_and_motion": "F 78%, Al 22%"}, {"frequency_cm-1": 200, "symmetry": "A1g", "allowed_in": "Raman", "gruneisen_parameter": 0.09, "slope_cm-1_per_GPa": 0.2, "kinetic_energy_and_motion": "F 92%"}, {"frequency_cm-1": 203, "symmetry": "B2u", "allowed_in": "neither Raman nor infrared", "gruneisen_parameter": 0.06, "slope_cm-1_per_GPa": 0.1, "kinetic_energy_and_motion": "F 92%"}, {"frequency_cm-1": 205, "symmetry": "A1u", "allowed_in": "neither Raman nor infrared", "gruneisen_parameter": -0.1, "slope_cm-1_per_GPa": -0.2, "kinetic_energy_and_motion": "F 89%"}, {"frequency_cm-1": 206, "symmetry": "B2g", "allowed_in": "Raman", "gruneisen_parameter": -0.24, "slope_cm-1_per_GPa": -0.4, "kinetic_energy_and_motion": "F 87%"}, {"frequency_cm-1": 207, "symmetry": "Eg", "allowed_in": "Raman", "gruneisen_parameter": 0.79, "slope_cm-1_per_GPa": 1.4, "kinetic_energy_and_motion": "F 82%, Al 18%"}, {"frequency_cm-1": 209, "symmetry": "Eu", "allowed_in": "infrared", "gruneisen_parameter": 0.16, "slope_cm-1_per_GPa": 0.3, "kinetic_energy_and_motion": "F 93%"}, {"frequency_cm-1": 213, "symmetry": "Eu", "allowed_in": "infrared", "gruneisen_parameter": 0.06, "slope_cm-1_per_GPa": 0.1, "kinetic_energy_and_motion": "F 86%"}, {"frequency_cm-1": 225, "symmetry": "Eg", "allowed_in": "Raman", "gruneisen_parameter": 0.24, "slope_cm-1_per_GPa": 0.5, "kinetic_energy_and_motion": "F 95%"}, {"frequency_cm-1": 226, "symmetry": "A1g", "allowed_in": "Raman", "gruneisen_parameter": -0.03, "slope_cm-1_per_GPa": -0.1, "kinetic_energy_and_motion": "F 92%"}, {"frequency_cm-1": 226, "symmetry": "A2g", "allowed_in": "neither Raman nor infrared", "gruneisen_parameter": 0.34, "slope_cm-1_per_GPa": 0.7, "kinetic_energy_and_motion": "F 100%"}, {"frequency_cm-1": 228, "symmetry": "B1g", "allowed_in": "Raman", "gruneisen_parameter": 0.06, "slope_cm-1_per_GPa": 0.1, "kinetic_energy_and_motion": "F 95%"}, {"frequency_cm-1": 230, "symmetry": "Eg", "allowed_in": "Raman", "gruneisen_parameter": 0.25, "slope_cm-1_per_GPa": 0.5, "kinetic_energy_and_motion": "F 95%"}, {"frequency_cm-1": 230, "symmetry": "B1u", "allowed_in": "neither Raman nor infrared", "gruneisen_parameter": 0.41, "slope_cm-1_per_GPa": 0.8, "kinetic_energy_and_motion": "F 85%"}, {"frequency_cm-1": 234, "symmetry": "Eg", "allowed_in": "Raman", "gruneisen_parameter": 0.2, "slope_cm-1_per_GPa": 0.4, "kinetic_energy_and_motion": "F 99%"}, {"frequency_cm-1": 241, "symmetry": "Eu", "allowed_in": "infrared", "gruneisen_parameter": 0.73, "slope_cm-1_per_GPa": 1.5, "kinetic_energy_and_motion": "F 89%"}, {"frequency_cm-1": 243, "symmetry": "Eu", "allowed_in": "infrared", "gruneisen_parameter": 0.22, "slope_cm-1_per_GPa": 0.4, "kinetic_energy_and_motion": "F 85%, Al 15%"}, {"frequency_cm-1": 247, "symmetry": "B1u", "allowed_in": "neither Raman nor infrared", "gruneisen_parameter": 0.6, "slope_cm-1_per_GPa": 1.2, "kinetic_energy_and_motion": "F 98%"}, {"frequency_cm-1": 250, "symmetry": "A1u", "allowed_in": "neither Raman nor infrared", "gruneisen_parameter": -0.02, "slope_cm-1_per_GPa": 0.0, "kinetic_energy_and_motion": "F 97%"}, {"frequency_cm-1": 252, "symmetry": "A2u", "allowed_in": "infrared", "gruneisen_parameter": 0.37, "slope_cm-1_per_GPa": 0.8, "kinetic_energy_and_motion": "F 85%, Al 15%"}, {"frequency_cm-1": 253, "symmetry": "B2u", "allowed_in": "neither Raman nor infrared", "gruneisen_parameter": 0.43, "slope_cm-1_per_GPa": 0.9, "kinetic_energy_and_motion": "F 95%"}, {"frequency_cm-1": 258, "symmetry": "Eu", "allowed_in": "infrared", "gruneisen_parameter": 0.72, "slope_cm-1_per_GPa": 1.6, "kinetic_energy_and_motion": "F 84%, Al 16%"}, {"frequency_cm-1": 259, "symmetry": "B1g", "allowed_in": "Raman", "gruneisen_parameter": 0.2, "slope_cm-1_per_GPa": 0.4, "kinetic_energy_and_motion": "F 98%"}, {"frequency_cm-1": 263, "symmetry": "Eg", "allowed_in": "Raman", "gruneisen_parameter": 0.31, "slope_cm-1_per_GPa": 0.7, "kinetic_energy_and_motion": "F 84%, Al 16%"}, {"frequency_cm-1": 272, "symmetry": "A2g", "allowed_in": "neither Raman nor infrared", "gruneisen_parameter": 0.35, "slope_cm-1_per_GPa": 0.8, "kinetic_energy_and_motion": "F 93%"}, {"frequency_cm-1": 276, "symmetry": "Eu", "allowed_in": "infrared", "gruneisen_parameter": 0.19, "slope_cm-1_per_GPa": 0.5, "kinetic_energy_and_motion": "F 66%, Al 34%"}, {"frequency_cm-1": 279, "symmetry": "B2u", "allowed_in": "neither Raman nor infrared", "gruneisen_parameter": 0.87, "slope_cm-1_per_GPa": 2.0, "kinetic_energy_and_motion": "F 89%"}, {"frequency_cm-1": 288, "symmetry": "Eg", "allowed_in": "Raman", "gruneisen_parameter": 0.44, "slope_cm-1_per_GPa": 1.1, "kinetic_energy_and_motion": "F 95%"}, {"frequency_cm-1": 290, "symmetry": "B2g", "allowed_in": "Raman", "gruneisen_parameter": 0.54, "slope_cm-1_per_GPa": 1.3, "kinetic_energy_and_motion": "F 100%"}, {"frequency_cm-1": 290, "symmetry": "A2u", "allowed_in": "infrared", "gruneisen_parameter": 0.68, "slope_cm-1_per_GPa": 1.7, "kinetic_energy_and_motion": "F 70%, Al 30%"}, {"frequency_cm-1": 291, "symmetry": "Eu", "allowed_in": "infrared", "gruneisen_parameter": 0.44, "slope_cm-1_per_GPa": 1.1, "kinetic_energy_and_motion": "F 93%"}, {"frequency_cm-1": 298, "symmetry": "A1g", "allowed_in": "Raman", "gruneisen_parameter": 0.57, "slope_cm-1_per_GPa": 1.4, "kinetic_energy_and_motion": "F 75%, Al 25%"}, {"frequency_cm-1": 300, "symmetry": "Eu", "allowed_in": "infrared", "gruneisen_parameter": 0.36, "slope_cm-1_per_GPa": 0.9, "kinetic_energy_and_motion": "F 62%, Al 38%"}, {"frequency_cm-1": 301, "symmetry": "B2g", "allowed_in": "Raman", "gruneisen_parameter": 0.64, "slope_cm-1_per_GPa": 1.6, "kinetic_energy_and_motion": "F 98%"}, {"frequency_cm-1": 302, "symmetry": "B2u", "allowed_in": "neither Raman nor infrared", "gruneisen_parameter": 0.41, "slope_cm-1_per_GPa": 1.0, "kinetic_energy_and_motion": "F 99%"}, {"frequency_cm-1": 302, "symmetry": "B1u", "allowed_in": "neither Raman nor infrared", "gruneisen_parameter": 0.6, "slope_cm-1_per_GPa": 1.5, "kinetic_energy_and_motion": "F 65%, Al 35%"}, {"frequency_cm-1": 305, "symmetry": "A2u", "allowed_in": "infrared", "gruneisen_parameter": 0.7, "slope_cm-1_per_GPa": 1.8, "kinetic_energy_and_motion": "F 84%, Al 16%"}, {"frequency_cm-1": 314, "symmetry": "Eg", "allowed_in": "Raman", "gruneisen_parameter": 0.32, "slope_cm-1_per_GPa": 0.8, "kinetic_energy_and_motion": "F 93%"}, {"frequency_cm-1": 316, "symmetry": "Eu", "allowed_in": "infrared", "gruneisen_parameter": 0.29, "slope_cm-1_per_GPa": 0.8, "kinetic_energy_and_motion": "F 61%, Al 39%"}, {"frequency_cm-1": 318, "symmetry": "Eg", "allowed_in": "Raman", "gruneisen_parameter": 0.32, "slope_cm-1_per_GPa": 0.9, "kinetic_energy_and_motion": "F 73%, Al 27%"}, {"frequency_cm-1": 327, "symmetry": "A2u", "allowed_in": "infrared", "gruneisen_parameter": 0.4, "slope_cm-1_per_GPa": 1.1, "kinetic_energy_and_motion": "F 53%, Al 47%"}, {"frequency_cm-1": 329, "symmetry": "B1g", "allowed_in": "Raman", "gruneisen_parameter": 0.6, "slope_cm-1_per_GPa": 1.7, "kinetic_energy_and_motion": "F 79%, Al 21%"}, {"frequency_cm-1": 330, "symmetry": "B1u", "allowed_in": "neither Raman nor infrared", "gruneisen_parameter": 0.61, "slope_cm-1_per_GPa": 1.7, "kinetic_energy_and_motion": "F 89%"}, {"frequency_cm-1": 336, "symmetry": "A1g", "allowed_in": "Raman", "gruneisen_parameter": 0.72, "slope_cm-1_per_GPa": 2.0, "kinetic_energy_and_motion": "F 82%, Al 18%"}, {"frequency_cm-1": 344, "symmetry": "A1g", "allowed_in": "Raman", "gruneisen_parameter": 0.78, "slope_cm-1_per_GPa": 2.3, "kinetic_energy_and_motion": "F 94%"}, {"frequency_cm-1": 344, "symmetry": "Eu", "allowed_in": "infrared", "gruneisen_parameter": 0.52, "slope_cm-1_per_GPa": 1.5, "kinetic_energy_and_motion": "F 90%"}, {"frequency_cm-1": 346, "symmetry": "B2g", "allowed_in": "Raman", "gruneisen_parameter": 0.69, "slope_cm-1_per_GPa": 2.0, "kinetic_energy_and_motion": "F 98%"}, {"frequency_cm-1": 351, "symmetry": "Eg", "allowed_in": "Raman", "gruneisen_parameter": 0.54, "slope_cm-1_per_GPa": 1.6, "kinetic_energy_and_motion": "F 74%, Al 26%"}, {"frequency_cm-1": 355, "symmetry": "A2g", "allowed_in": "neither Raman nor infrared", "gruneisen_parameter": 0.54, "slope_cm-1_per_GPa": 1.6, "kinetic_energy_and_motion": "Al 61%, F 39%"}, {"frequency_cm-1": 358, "symmetry": "B1g", "allowed_in": "Raman", "gruneisen_parameter": 0.49, "slope_cm-1_per_GPa": 1.5, "kinetic_energy_and_motion": "F 65%, Al 35%"}, {"frequency_cm-1": 366, "symmetry": "Eu", "allowed_in": "infrared", "gruneisen_parameter": 0.39, "slope_cm-1_per_GPa": 1.2, "kinetic_energy_and_motion": "F 93%"}, {"frequency_cm-1": 366, "symmetry": "Eg", "allowed_in": "Raman", "gruneisen_parameter": 0.56, "slope_cm-1_per_GPa": 1.7, "kinetic_energy_and_motion": "F 88%"}, {"frequency_cm-1": 369, "symmetry": "B1g", "allowed_in": "Raman", "gruneisen_parameter": 0.37, "slope_cm-1_per_GPa": 1.1, "kinetic_energy_and_motion": "F 97%"}, {"frequency_cm-1": 372, "symmetry": "A2u", "allowed_in": "infrared", "gruneisen_parameter": 0.44, "slope_cm-1_per_GPa": 1.4, "kinetic_energy_and_motion": "F 94%"}, {"frequency_cm-1": 376, "symmetry": "B1u", "allowed_in": "neither Raman nor infrared", "gruneisen_parameter": 0.49, "slope_cm-1_per_GPa": 1.6, "kinetic_energy_and_motion": "Al 67%, F 33%"}, {"frequency_cm-1": 379, "symmetry": "Eg", "allowed_in": "Raman", "gruneisen_parameter": 0.59, "slope_cm-1_per_GPa": 1.9, "kinetic_energy_and_motion": "F 74%, Al 26%"}, {"frequency_cm-1": 381, "symmetry": "A1u", "allowed_in": "neither Raman nor infrared", "gruneisen_parameter": 0.56, "slope_cm-1_per_GPa": 1.8, "kinetic_energy_and_motion": "F 54%, Al 46%"}, {"frequency_cm-1": 389, "symmetry": "Eu", "allowed_in": "infrared", "gruneisen_parameter": 0.64, "slope_cm-1_per_GPa": 2.1, "kinetic_energy_and_motion": "F 61%, Al 39%"}, {"frequency_cm-1": 397, "symmetry": "B2u", "allowed_in": "neither Raman nor infrared", "gruneisen_parameter": 0.55, "slope_cm-1_per_GPa": 1.8, "kinetic_energy_and_motion": "F 58%, Al 42%"}, {"frequency_cm-1": 405, "symmetry": "B2g", "allowed_in": "Raman", "gruneisen_parameter": 2.76, "slope_cm-1_per_GPa": 9.4, "kinetic_energy_and_motion": "F 99%; stretches Al–F"}, {"frequency_cm-1": 413, "symmetry": "Eg", "allowed_in": "Raman", "gruneisen_parameter": 0.69, "slope_cm-1_per_GPa": 2.4, "kinetic_energy_and_motion": "F 61%, Al 39%"}, {"frequency_cm-1": 414, "symmetry": "A2u", "allowed_in": "infrared", "gruneisen_parameter": 0.48, "slope_cm-1_per_GPa": 1.7, "kinetic_energy_and_motion": "F 57%, Al 43%"}, {"frequency_cm-1": 430, "symmetry": "A1g", "allowed_in": "Raman", "gruneisen_parameter": 0.34, "slope_cm-1_per_GPa": 1.2, "kinetic_energy_and_motion": "F 100%"}, {"frequency_cm-1": 430, "symmetry": "B2u", "allowed_in": "neither Raman nor infrared", "gruneisen_parameter": 0.27, "slope_cm-1_per_GPa": 1.0, "kinetic_energy_and_motion": "F 99%"}, {"frequency_cm-1": 449, "symmetry": "B1u", "allowed_in": "neither Raman nor infrared", "gruneisen_parameter": 2.71, "slope_cm-1_per_GPa": 10.2, "kinetic_energy_and_motion": "F 83%, Al 17%; stretches Al–F"}, {"frequency_cm-1": 463, "symmetry": "A1g", "allowed_in": "Raman", "gruneisen_parameter": 2.34, "slope_cm-1_per_GPa": 9.1, "kinetic_energy_and_motion": "F 98%; stretches Al–F"}, {"frequency_cm-1": 470, "symmetry": "Eg", "allowed_in": "Raman", "gruneisen_parameter": 1.3, "slope_cm-1_per_GPa": 5.2, "kinetic_energy_and_motion": "F 57%, Al 43%; stretches Al–F"}, {"frequency_cm-1": 476, "symmetry": "Eu", "allowed_in": "infrared", "gruneisen_parameter": 1.11, "slope_cm-1_per_GPa": 4.4, "kinetic_energy_and_motion": "Al 62%, F 38%"}, {"frequency_cm-1": 477, "symmetry": "A2u", "allowed_in": "infrared", "gruneisen_parameter": 1.15, "slope_cm-1_per_GPa": 4.6, "kinetic_energy_and_motion": "Al 53%, F 47%"}, {"frequency_cm-1": 481, "symmetry": "B1u", "allowed_in": "neither Raman nor infrared", "gruneisen_parameter": 1.21, "slope_cm-1_per_GPa": 4.9, "kinetic_energy_and_motion": "F 70%, Al 30%"}, {"frequency_cm-1": 484, "symmetry": "A2g", "allowed_in": "neither Raman nor infrared", "gruneisen_parameter": 2.48, "slope_cm-1_per_GPa": 10.1, "kinetic_energy_and_motion": "F 100%; stretches Al–F"}, {"frequency_cm-1": 487, "symmetry": "Eg", "allowed_in": "Raman", "gruneisen_parameter": 2.25, "slope_cm-1_per_GPa": 9.2, "kinetic_energy_and_motion": "F 69%, Al 31%; stretches Al–F"}, {"frequency_cm-1": 498, "symmetry": "A2u", "allowed_in": "infrared", "gruneisen_parameter": 2.29, "slope_cm-1_per_GPa": 9.6, "kinetic_energy_and_motion": "F 74%, Al 26%; stretches Al–F"}, {"frequency_cm-1": 499, "symmetry": "Eu", "allowed_in": "infrared", "gruneisen_parameter": 1.52, "slope_cm-1_per_GPa": 6.3, "kinetic_energy_and_motion": "F 62%, Al 38%; stretches Al–F"}, {"frequency_cm-1": 507, "symmetry": "B1g", "allowed_in": "Raman", "gruneisen_parameter": 1.19, "slope_cm-1_per_GPa": 5.1, "kinetic_energy_and_motion": "F 65%, Al 35%; stretches Al–F"}, {"frequency_cm-1": 508, "symmetry": "A1g", "allowed_in": "Raman", "gruneisen_parameter": 0.97, "slope_cm-1_per_GPa": 4.1, "kinetic_energy_and_motion": "Al 69%, F 31%"}, {"frequency_cm-1": 510, "symmetry": "Eu", "allowed_in": "infrared", "gruneisen_parameter": 1.81, "slope_cm-1_per_GPa": 7.7, "kinetic_energy_and_motion": "F 69%, Al 31%; stretches Al–F"}, {"frequency_cm-1": 517, "symmetry": "B2g", "allowed_in": "Raman", "gruneisen_parameter": 0.92, "slope_cm-1_per_GPa": 4.0, "kinetic_energy_and_motion": "Al 54%, F 46%"}, {"frequency_cm-1": 519, "symmetry": "B2u", "allowed_in": "neither Raman nor infrared", "gruneisen_parameter": 1.06, "slope_cm-1_per_GPa": 4.6, "kinetic_energy_and_motion": "F 56%, Al 44%"}, {"frequency_cm-1": 530, "symmetry": "Eg", "allowed_in": "Raman", "gruneisen_parameter": 1.23, "slope_cm-1_per_GPa": 5.5, "kinetic_energy_and_motion": "F 69%, Al 31%; stretches Al–F"}, {"frequency_cm-1": 534, "symmetry": "Eu", "allowed_in": "infrared", "gruneisen_parameter": 0.82, "slope_cm-1_per_GPa": 3.7, "kinetic_energy_and_motion": "Al 68%, F 32%; stretches Al–F"}, {"frequency_cm-1": 542, "symmetry": "A2u", "allowed_in": "infrared", "gruneisen_parameter": 1.05, "slope_cm-1_per_GPa": 4.8, "kinetic_energy_and_motion": "Al 58%, F 42%; stretches Al–F"}, {"frequency_cm-1": 552, "symmetry": "A1g", "allowed_in": "Raman", "gruneisen_parameter": 0.93, "slope_cm-1_per_GPa": 4.3, "kinetic_energy_and_motion": "F 52%, Al 48%"}, {"frequency_cm-1": 568, "symmetry": "B1u", "allowed_in": "neither Raman nor infrared", "gruneisen_parameter": 1.87, "slope_cm-1_per_GPa": 9.0, "kinetic_energy_and_motion": "Al 61%, F 39%; stretches Al–F"}, {"frequency_cm-1": 569, "symmetry": "A1u", "allowed_in": "neither Raman nor infrared", "gruneisen_parameter": 1.12, "slope_cm-1_per_GPa": 5.4, "kinetic_energy_and_motion": "Al 91%; stretches Al–F"}, {"frequency_cm-1": 576, "symmetry": "Eg", "allowed_in": "Raman", "gruneisen_parameter": 1.57, "slope_cm-1_per_GPa": 7.6, "kinetic_energy_and_motion": "F 58%, Al 42%; stretches Al–F"}, {"frequency_cm-1": 577, "symmetry": "A1g", "allowed_in": "Raman", "gruneisen_parameter": 1.23, "slope_cm-1_per_GPa": 6.0, "kinetic_energy_and_motion": "Al 80%, F 20%; stretches Al–F"}, {"frequency_cm-1": 579, "symmetry": "A2u", "allowed_in": "infrared", "gruneisen_parameter": 1.25, "slope_cm-1_per_GPa": 6.1, "kinetic_energy_and_motion": "Al 76%, F 24%; stretches Al–F"}, {"frequency_cm-1": 584, "symmetry": "Eu", "allowed_in": "infrared", "gruneisen_parameter": 1.17, "slope_cm-1_per_GPa": 5.8, "kinetic_energy_and_motion": "Al 88%; stretches Al–F"}, {"frequency_cm-1": 586, "symmetry": "B1g", "allowed_in": "Raman", "gruneisen_parameter": 2.32, "slope_cm-1_per_GPa": 11.4, "kinetic_energy_and_motion": "F 83%, Al 17%; stretches Al–F"}, {"frequency_cm-1": 588, "symmetry": "Eg", "allowed_in": "Raman", "gruneisen_parameter": 2.0, "slope_cm-1_per_GPa": 9.9, "kinetic_energy_and_motion": "F 57%, Al 43%; stretches Al–F"}, {"frequency_cm-1": 589, "symmetry": "Eu", "allowed_in": "infrared", "gruneisen_parameter": 1.71, "slope_cm-1_per_GPa": 8.4, "kinetic_energy_and_motion": "Al 55%, F 45%; stretches Al–F"}, {"frequency_cm-1": 599, "symmetry": "B2u", "allowed_in": "neither Raman nor infrared", "gruneisen_parameter": 1.0, "slope_cm-1_per_GPa": 5.0, "kinetic_energy_and_motion": "Al 88%; stretches Al–F"}, {"frequency_cm-1": 616, "symmetry": "A2g", "allowed_in": "neither Raman nor infrared", "gruneisen_parameter": 2.21, "slope_cm-1_per_GPa": 11.5, "kinetic_energy_and_motion": "F 76%, Al 24%; stretches Al–F"}, {"frequency_cm-1": 623, "symmetry": "B1g", "allowed_in": "Raman", "gruneisen_parameter": 1.45, "slope_cm-1_per_GPa": 7.6, "kinetic_energy_and_motion": "F 57%, Al 43%; stretches Al–F"}, {"frequency_cm-1": 630, "symmetry": "A1g", "allowed_in": "Raman", "gruneisen_parameter": 1.36, "slope_cm-1_per_GPa": 7.2, "kinetic_energy_and_motion": "F 86%; stretches Al–F"}, {"frequency_cm-1": 636, "symmetry": "Eu", "allowed_in": "infrared", "gruneisen_parameter": 2.02, "slope_cm-1_per_GPa": 10.8, "kinetic_energy_and_motion": "F 61%, Al 39%; stretches Al–F"}, {"frequency_cm-1": 642, "symmetry": "A1u", "allowed_in": "neither Raman nor infrared", "gruneisen_parameter": 2.38, "slope_cm-1_per_GPa": 12.8, "kinetic_energy_and_motion": "F 72%, Al 28%; stretches Al–F"}, {"frequency_cm-1": 646, "symmetry": "A2u", "allowed_in": "infrared", "gruneisen_parameter": 1.9, "slope_cm-1_per_GPa": 10.4, "kinetic_energy_and_motion": "F 72%, Al 28%; stretches Al–F"}, {"frequency_cm-1": 648, "symmetry": "B2u", "allowed_in": "neither Raman nor infrared", "gruneisen_parameter": 2.01, "slope_cm-1_per_GPa": 10.9, "kinetic_energy_and_motion": "F 57%, Al 43%; stretches Al–F"}, {"frequency_cm-1": 656, "symmetry": "A2u", "allowed_in": "infrared", "gruneisen_parameter": 1.36, "slope_cm-1_per_GPa": 7.5, "kinetic_energy_and_motion": "F 74%, Al 26%; stretches Al–F"}, {"frequency_cm-1": 657, "symmetry": "Eu", "allowed_in": "infrared", "gruneisen_parameter": 2.24, "slope_cm-1_per_GPa": 12.4, "kinetic_energy_and_motion": "F 73%, Al 27%; stretches Al–F"}, {"frequency_cm-1": 663, "symmetry": "B1u", "allowed_in": "neither Raman nor infrared", "gruneisen_parameter": 2.27, "slope_cm-1_per_GPa": 12.6, "kinetic_energy_and_motion": "F 74%, Al 26%; stretches Al–F"}, {"frequency_cm-1": 675, "symmetry": "A1g", "allowed_in": "Raman", "gruneisen_parameter": 2.51, "slope_cm-1_per_GPa": 14.3, "kinetic_energy_and_motion": "F 70%, Al 30%; stretches Al–F"}, {"frequency_cm-1": 680, "symmetry": "A2u", "allowed_in": "infrared", "gruneisen_parameter": 2.51, "slope_cm-1_per_GPa": 14.3, "kinetic_energy_and_motion": "F 74%, Al 26%; stretches Al–F"}, {"frequency_cm-1": 708, "symmetry": "B2g", "allowed_in": "Raman", "gruneisen_parameter": 1.64, "slope_cm-1_per_GPa": 9.8, "kinetic_energy_and_motion": "F 74%, Al 26%; stretches Al–F"}, {"frequency_cm-1": 713, "symmetry": "B1g", "allowed_in": "Raman", "gruneisen_parameter": 1.47, "slope_cm-1_per_GPa": 8.8, "kinetic_energy_and_motion": "F 77%, Al 23%; stretches Al–F"}, {"frequency_cm-1": 719, "symmetry": "Eg", "allowed_in": "Raman", "gruneisen_parameter": 1.65, "slope_cm-1_per_GPa": 10.0, "kinetic_energy_and_motion": "F 81%, Al 19%; stretches Al–F"}, {"frequency_cm-1": 728, "symmetry": "A2u", "allowed_in": "infrared", "gruneisen_parameter": 1.47, "slope_cm-1_per_GPa": 9.0, "kinetic_energy_and_motion": "F 62%, Al 38%; stretches Al–F"}, {"frequency_cm-1": 729, "symmetry": "A1g", "allowed_in": "Raman", "gruneisen_parameter": 1.62, "slope_cm-1_per_GPa": 9.9, "kinetic_energy_and_motion": "F 73%, Al 27%; stretches Al–F"}, {"frequency_cm-1": 729, "symmetry": "Eg", "allowed_in": "Raman", "gruneisen_parameter": 1.59, "slope_cm-1_per_GPa": 9.8, "kinetic_energy_and_motion": "F 73%, Al 27%; stretches Al–F"}, {"frequency_cm-1": 730, "symmetry": "Eu", "allowed_in": "infrared", "gruneisen_parameter": 1.73, "slope_cm-1_per_GPa": 10.6, "kinetic_energy_and_motion": "F 71%, Al 29%; stretches Al–F"}, {"frequency_cm-1": 769, "symmetry": "Eg", "allowed_in": "Raman", "gruneisen_parameter": 1.28, "slope_cm-1_per_GPa": 8.3, "kinetic_energy_and_motion": "F 63%, Al 37%; stretches Al–F"}, {"frequency_cm-1": 771, "symmetry": "Eu", "allowed_in": "infrared", "gruneisen_parameter": 1.36, "slope_cm-1_per_GPa": 8.8, "kinetic_energy_and_motion": "F 71%, Al 29%; stretches Al–F"}, {"frequency_cm-1": 777, "symmetry": "B2u", "allowed_in": "neither Raman nor infrared", "gruneisen_parameter": 1.47, "slope_cm-1_per_GPa": 9.6, "kinetic_energy_and_motion": "F 59%, Al 41%; stretches Al–F"}, {"frequency_cm-1": 789, "symmetry": "A1g", "allowed_in": "Raman", "gruneisen_parameter": 1.32, "slope_cm-1_per_GPa": 8.8, "kinetic_energy_and_motion": "F 71%, Al 29%; stretches Al–F"}, {"frequency_cm-1": 790, "symmetry": "A2u", "allowed_in": "infrared", "gruneisen_parameter": 1.36, "slope_cm-1_per_GPa": 9.0, "kinetic_energy_and_motion": "F 72%, Al 28%; stretches Al–F"}], "bulk_modulus_GPa": 119, "percent_change_of_axes_for_1_percent_of_volume": {"a": 0.33, "c": 0.34}}, "measured": ["Measured on AlF3 (R-3c): bulk modulus 53.06 GPa (powder, 295 K, diamond-anvil X-ray diffraction)."], "structure": {"origin_choice": 2, "cell": {"a": 10.2, "c": 7.188}, "sites": [["Al", "2c", 0.25, 0.25, 0.0907], ["Al", "2c", 0.25, 0.25, 0.5876], ["Al", "4d", 0, 0, 0], ["Al", "8i", 0.25, 0.5864, 0.6715], ["F", "2c", 0.25, 0.25, 0.3378], ["F", "2c", 0.25, 0.25, 0.8412], ["F", "4f", 0.75, 0.25, 0.2448], ["F", "8h", 0.1267, 0.8733, 0.5], ["F", "8i", 0.25, 0.0764, 0.5887], ["F", "8j", 0.1212, 0.1212, 0.0909], ["F", "16k", 0.0516, 0.6225, 0.1629]], "relaxed_in": "r²SCAN", "starting_structure": "a measured one from the Crystallography Open Database"}, "ground_state": {"method": "r²SCAN", "program": "dft", "energy_above_hull_meV_per_atom": 23, "magnetic_order": "none"}, "notes_on_the_results": {"notes": ["The lines at 13 and 37 cm⁻¹ would turn imaginary within the range of volume, so their slopes hold only close to the relaxed crystal.", "The lowest frequency is too near zero to tell whether the crystal would distort, since for such a vibration a real one under 20 cm⁻¹ can't be told from an imaginary one.", "In its harmonic spectrum, by frozen waves, a mode at Γ or on the zone's boundary is too soft, beside the calculation's noise, to be sure of its frequency or that it's real.", "The remaining notes are on the crystal's structure and ground state.", "The crystal lies 23 meV per atom above another structure of this formula, a measured one (COD 1000467) in space group R-3c."]}, "run_times": {"this_property": ["r²SCAN relaxation in a fixed cell, 5 runs (64 atoms, 54 k-points): from 22 s (1 step) to 53 s (4 steps) on 16 vCPUs (AMD EPYC), summing to 3.1 min.", "r²SCAN DFPT Γ-point phonons with their ground state, 3 runs (64 atoms, 16 k-points): 2.5 to 3.5 min each on 16 vCPUs, summing to 9.3 min.", "Together these used 3.3 vCPU-hours."]}}